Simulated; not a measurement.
{"formula": "Fe3O3(PO4)", "space_group": "R3m", "property": "relaxed structure and formation energy", "method": {"name": "r²SCAN+U (U = 2.5 eV on Fe)", "program": "dft", "known_error": "On oxides and halides with a U in our tests, it missed measured formation enthalpies by 0.03 eV per atom and volumes by 1% on average. Its competing phases and elements may have used one too. Put on one zero, their energies agreed within 0.13 meV per atom in nine of ten, but about one magnetic run in fifty ended in another state."}, "notes": ["A learned potential took the relaxation's first steps, and DFT finished it. No distortion of lower symmetry was looked for, except any that an order of spins or orbitals brings, so the crystal may be unstable against one.", "The hull is built from a list of measured and predicted phases of these elements, in the same method. Most of those were relaxed by a learned potential and then loosely by DFT, which in a few left the potential's cell as it was.", "The energies of the metals with a U, and of O₂, F₂ and Cl₂, each have a shift that is fitted to measured formation enthalpies.", "A label such as O1 counts that element's sites, in the structure's order.", "The formation energy is relative to Fe's fitted energy, black P (measured enthalpies usually start from red P or else from white P, which lies higher) and O₂'s fitted energy.", "Our list of phases has no other structure of this formula, so none was compared.", "Its gap is called direct or indirect in the zone of the magnetic cell, which is twice as large as the crystal's primitive cell and folds its bands.", "In our tests on oxides, the gap in r²SCAN with a U missed measured ones by 0.5 eV on average, and was about as often too wide as too narrow.", "r²SCAN+U can choose the wrong magnetic order, or give one to a crystal that really has none."], "structure": {"cell": {"a": 8.03, "c": 6.871}, "sites": [["Fe", "9b", 0.1298, 0.8702, 0], ["P", "3a", 0, 0, 0.5922], ["O", "3a", 0, 0, 0.8223], ["O", "9b", 0.2066, 0.7934, 0.7745], ["O", "9b", 0.2283, 0.7717, 0.1966]], "relaxed_in": "r²SCAN+U (U = 2.5 eV on Fe)", "before_relaxation": {"source": "a measured one from the Crystallography Open Database", "space_group": "R3m", "cell": {"a": 8.006, "c": 6.863}, "sites": [["Fe", "9b", 0.1303, 0.8697, 0], ["P", "3a", 0, 0, 0.5908], ["O", "3a", 0, 0, 0.8197], ["O", "9b", 0.2076, 0.7924, 0.7728], ["O", "9b", 0.2297, 0.7703, 0.1942]]}}, "values": {"formation_energy_eV_per_atom": -1.966, "energy_above_hull_meV_per_atom": 6, "band_gap_eV": 2.76, "gap_is_direct": true, "least_direct_gap_eV": 2.76, "density_g_per_cm3": 4.03, "volume_Å3_per_atom": 11.63, "magnetic_order": "antiferromagnetic", "kind_of_order_is_decided_in_this_method": true, "net_moment_μB_per_formula_unit": 0.0, "dimensions_of_bonding": 3, "is_polar": true, "nearest_neighbours_Å": {"P–O": 1.52, "Fe–O": 1.88}, "neighbours": {"Fe": "5 O (4 at 1.88 to 1.93 and 1 at 2.18 Å) [FeO₅ trigonal bipyramid]", "P": "4 O (3 at 1.52 and 1 at 1.58 Å)", "O1": "1 P at 1.58 Å and 3 Fe at 2.18 Å", "O2": "3 Fe (1 at 1.88 and 2 at 1.93 Å)", "O3": "1 P at 1.52 Å and 1 Fe at 1.92 Å (P–O–Fe 152°)"}, "shortest_distances_of_other_pairs_Å": {"Fe–Fe": 3.13}, "lowest_mixture_of_other_formulas": [{"formula": "FePO4", "space_group": "P-1", "share_of_atoms": 0.545, "formation_energy_eV_per_atom": -2.197, "structure_is_from": "the Materials Project"}, {"formula": "Fe2O3", "space_group": "R-3c", "share_of_atoms": 0.455, "formation_energy_eV_per_atom": -1.703, "structure_is_from": "the Materials Project"}], "energy_above_that_mixture_meV_per_atom": 6}, "measured": ["Measured at an unlisted temperature: a = 8.006 Å and c = 6.863 Å (Modaressi et al., Journal of Solid State Chemistry, 1983; COD 9012186). The relaxed volume is 0.7% larger. In the measured cell, the relaxed fractional coordinates put every atom within 0.02 Å of its measured place.", "The measured magnetic order is antiferromagnetic, helical, with only partial order, at 4 K, by neutron diffraction, on a single crystal (Sarkis et al., arXiv:1910.08818, 2019).", "The measured ordered moment of its Fe atoms is 4.14 μB, at 4.5 K, by neutron diffraction, on a powder (Ross et al., arXiv:1509.07846, 2015).", "The measured Néel temperature is 163 K, by heat capacity and magnetisation, on a polycrystal (Ross et al., arXiv:1509.07846, 2015).", "The measured standard entropy is 19.98 J/(K·mol of atoms), from the measured heat capacity (Shi et al., Journal of Chemical Thermodynamics, 2013).", "The measured hyperfine field of its Fe atoms is 47.9 T, at a low temperature, by ⁵⁷Fe Mössbauer spectroscopy, on a polycrystalline sample (Sarkar et al., arXiv:1707.07433, 2017).", "The measured isomer shift of its Fe atoms is 0.33 mm/s, against α-iron at 300 K, by ⁵⁷Fe Mössbauer spectroscopy, on a powder (Sobolev et al., arXiv:1709.00772, 2017).", "The measured quadrupole splitting of its Fe atoms is 1.1 mm/s, at 300 K, by ⁵⁷Fe Mössbauer spectroscopy, on a powder (Sobolev et al., arXiv:1709.00772, 2017).", "A real order can be non-collinear, or repeat over a longer distance than any of the few arrangements that are calculated.", "An ordered moment that is measured by neutrons includes the orbital part, and in an antiferromagnet is lowered by zero-point fluctuations of the spins, while a calculated one is the spin within a sphere.", "Measured: density 4.06 g/cm³ (single crystal, 298 K, X-ray diffraction).", "Measured: volume 11.54 Å³/atom (diffraction)."], "notes_on_the_results": {"notes": ["Through its 5 O, Fe shares edges with 2 Fe, and corners with 4 Fe (Fe–O–Fe 125°) and 2 P. Through its 4 O, P shares corners with 6 Fe.", "The FePO₄ in the mixture lies 17 meV per atom below a measured form, which is in space group P3_121 (COD 1518115).", "The relaxed crystal is itself among the listed phases, one from the Materials Project, and the Materials Project or the COD lists a sample in its space group.", "Occupations of the d shells' natural orbitals, out of 1 for each spin, with U = 2.5 eV on Fe: Fe, majority 1.00, 0.99 × 4 and minority 0.22, 0.21, 0.18, 0.11, 0.08."]}, "run_times": {"relaxation_and_ground_state": ["r²SCAN+U single point, 9 runs: from 6 s (11 atoms, 100 k-points, light settings) to 27 s (11 atoms, 7×7×7 k-mesh, spin-polarised) on 4 vCPUs (AMD EPYC), summing to 2.0 min.", "r²SCAN+U single point, 7 runs (22 atoms, spin-polarised): from 7 s (64 k-points, light settings) to 12 s (175 k-points) on 16 vCPUs (AMD EPYC), summing to 64 s.", "r²SCAN+U relaxation (11 atoms, 100 k-points, spin-polarised, 6 steps): 17 s on 4 vCPUs (AMD EPYC).", "r²SCAN+U relaxation (22 atoms, 50 k-points, spin-polarised, 7 steps): 20 s on 16 vCPUs (AMD EPYC).", "r²SCAN+U single point with band energies, 2 runs (22 atoms, 175 k-points, spin-polarised): 16 s (bands at 20 k-points) and 32 s (bands at 50 k-points) on 16 vCPUs (AMD EPYC).", "Together these used 44 vCPU-minutes."]}}